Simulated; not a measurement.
{"formula": "Rb2CuTaSe4", "space_group": "Fddd", "property": "point defect", "of": {"defect": "F on Se's site"}, "method": {"name": "r²SCAN+rVV10 supercell at one k-point, searched from several starting structures in PBEsol, corrected for its size, and set against HSE06's band edges", "program": "VASP 6.6.1, with our DFT code for the band edges and the permittivity, and pydefect 0.10.1 for the correction"}, "notes": ["Charges from +1 to −1 were calculated, in a supercell of 48 atoms whose images lie 11.0 Å apart. There, at one mean-value k-point, away from Γ, VASP relaxed twelve defect structures with PBEsol, and then, with r²SCAN+rVV10, the best at each charge that the defect held. A relaxation stops, often at its first step in the second functional, once it is predicted to gain under 4 meV more in the first or 8 meV in the second, and that gain is counted. One that runs out of steps may have up to 50 meV left. The size correction (after Kumagai and Oba) uses a static permittivity of 6.3 to 7.5 by axis.", "F₂ is taken as no richer than at 1000 K and 1 bar, and all else is at 0 K.", "The remaining notes are on the crystal's structure and ground state.", "r²SCAN+rVV10 puts Cu's and Ag's filled d levels too high, so such a compound's gap is typically 0.6 to 1.1 eV too narrow, and can close."], "caution": "Some of these results are doubtful; see the notes after them.", "structure": {"origin_choice": 2, "cell": {"a": 5.737, "b": 13.816, "c": 24.436}, "sites": [["Rb", "16g", 0.125, 0.125, 0.4457], ["Cu", "8a", 0.125, 0.125, 0.125], ["Ta", "8b", 0.125, 0.125, 0.625], ["Se", "32h", 0.1198, 0.2747, 0.9314]], "relaxed_in": "r²SCAN+rVV10", "starting_structure": "a measured one from the Crystallography Open Database"}, "values": {"host_band_gap_eV": 2.91, "stable_charges": [1, 0, -1], "transition_levels": [{"charges": "+1/0", "above_valence_band_eV": 1.7, "below_conduction_band_eV": 1.21}, {"charges": "0/-1", "above_valence_band_eV": 2.46, "below_conduction_band_eV": 0.44}], "formation_energy_with_fermi_level_at_valence_band_top_eV": {"+1": 0.12, "0": 1.81, "-1": 4.28}, "formation_energy_with_fermi_level_in_mid_gap_eV": 1.57, "growth_for_these_energies": {"favours_the_defect": "most", "chemical_potentials_from_elements_at_0_K_eV": {"F": -4.33, "Se": -1.08}, "in_equilibrium_with": ["elemental Cu", "solid Rb₃TaSe₄ (structure by analogy)", "solid Rb₂TaF₇ from the Materials Project", "solid RbTa₂Se₄ from our own calculations"]}, "unpaired_electrons": {"+1": 0, "0": 1, "-1": 0}, "capture_of_a_carrier": {"charge_before": 0, "captures": "hole", "zero_phonon_line_eV": 1.7, "relaxation_energy_eV": 0.61, "mean_phonon_energy_meV": 23, "huang_rhys_factor": 27.0, "classical_barrier_to_nonradiative_capture_eV": 0.48, "emission_peak_if_radiative_eV": 1.09, "emission_width_at_300_K_eV": 0.43}}, "ground_state": {"method": "r²SCAN+rVV10", "program": "our DFT code", "energy_above_hull_meV_per_atom": 0, "magnetic_order": "none"}, "notes_on_the_results": {"notes": ["Aligned by the mean electrostatic potential, HSE06's valence-band top lies 0.42 eV below r²SCAN+rVV10's, and its conduction-band bottom 0.24 eV above r²SCAN+rVV10's, whose gap is 2.24 eV with the supercell's settings. These values leave out spin–orbit coupling, which narrows the ground state's gap by 0.04 eV. Unless it is said below, a deep level stays put while those edges move, so its depth changes by that edge's shift.", "At a charge of +1, it has 1 Ta at 1.91 Å, where Se had 1 Ta at 2.41 Å and 1 Cu at 2.44 Å (of which 1 Cu is now 3.21 Å away), and lies 0.6 Å off the site. At a charge of 0, with one unpaired electron and 57% of the atoms' spin on one Ta, it has 1 Ta at 1.98 Å and 2 Rb at 2.87 to 2.91 Å, where Se had 1 Ta at 2.41 Å and 1 Cu at 2.44 Å (of which 1 Cu is now 3.31 Å away), and lies 1.0 Å off the site. At a charge of −1, it has 1 Ta at 2.03 Å and 2 Rb at 2.73 to 2.77 Å, where Se had 1 Ta at 2.41 Å and 1 Cu at 2.44 Å (of which 1 Cu is now 3.23 Å away), and lies 1.3 Å off the site.", "At a charge of 0 the defect can capture a hole from the valence-band top, which frees 1.70 eV. The atoms then move, by 5.4 amu^½ Å in mass-weighted distance, and give 0.61 eV to phonons, so the emission peaks at 1.09 eV. Of that relaxation, 0.10 eV is the correction for the cell's size, mostly for the ions' polarisation beyond it. The motion and its forces are only those within the cell. By the forces that set off that motion, the phonons' mean energy is 23 meV, and so the Huang–Rhys factor is 27. That makes the band 0.28 eV wide at half its height in the cold, and 0.43 eV at 300 K. The two states' parabolas cross 0.48 eV up, which is the classical barrier to capture without light. Any error in HSE06's gap passes into these energies. Stiff modes rule the phonons' mean energy, so the Huang–Rhys factor is a lower bound. In our tests in GaN, this method's emission peaks were 0.15 to 0.9 eV too low.", "Only the nearest neighbours are listed, so longer bonds may be left out. HSE06 often makes so wide a gap too narrow, by a few tenths of an eV or, in the widest, by over 2 eV, so levels may lie further from one edge or both than is given, and one just inside the true gap may be missed. The edges' error also passes into the formation energies of charged states, and of those with a shallow or localised carrier."], "on_the_method": {"known_error": "Twenty donors' levels were 0.15 eV from measured ones on average, but the seven deeper than 0.1 eV were 0.4 off and the worst 1.4; formation energies were 0.5 eV off for Schottky and Frenkel pairs, nearly all in halides, and a like calculation of neutral oxygen vacancies was 0.8 eV off."}}, "run_times": {"this_property": ["Our DFT code, r²SCAN single point, 2 runs (16 atoms): 17 s (20 k-points) and 29 s (80 k-points) on 4 vCPUs (AMD EPYC).", "Our DFT code, r²SCAN single point with band energies, 2 runs (16 atoms, 20 k-points): 12 s (bands at 27 k-points) and 17 s (bands at 64 k-points) on 16 vCPUs (AMD EPYC).", "Our DFT code, HSE06 single point with band energies (16 atoms, 24 k-points, bands at 4 k-points): 3.4 min on 16 vCPUs (Intel Xeon).", "Our DFT code, r²SCAN single point with band energies (16 atoms, 75 k-points, bands at 4 k-points): 32 s on 4 vCPUs (Intel Xeon).", "Our DFT code, r²SCAN DFPT Γ-point phonons, permittivity and Born charges with their ground state (16 atoms, 40 k-points, further k-points of its own for the field's response): 76 s on 16 vCPUs (Intel Xeon).", "pydefect, finite-size charge corrections, 13 runs: 1 to 3 s each on 4 vCPUs, summing to 31 s.", "Its runs, timed or not, include those on the perfect crystal, and any on an element, but not those behind its hull of competing phases."]}}